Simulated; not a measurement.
{"formula": "TiRh5As", "space_group": "P4/mmm", "property": "electric field gradients and quadrupole couplings", "method": {"name": "r²SCAN", "program": "dft", "known_error": "In our tests on 74 crystals, 83 quadrupole couplings of various elements lay typically 10% from the measured ones, and within 25% four times in five, though small ones can be far off."}, "notes": ["The gradients are for atoms at rest. Vzz is the tensor's principal value of largest size. A coupling is the size of eQVzz/h, for the isotope's tabulated quadrupole moment Q (Stone, IAEA, INDC(NDS)-0833, 2021). A site's number counts its element's sites in the structure's order."], "caution": "Some of these results are doubtful; see the notes after them.", "structure": {"cell": {"a": 3.902, "c": 6.728}, "sites": [["Ti", "1a", 0, 0, 0], ["Rh", "1c", 0.5, 0.5, 0], ["Rh", "4i", 0, 0.5, 0.277], ["As", "1d", 0.5, 0.5, 0.5]], "relaxed_in": "r²SCAN", "starting_structure": "a calculated one from the Alexandria database"}, "values": {"sites": {"Ti": {"Vzz_1e21_V_per_m2": -1.02, "asymmetry": 0.0, "isotope": "49Ti", "quadrupole_coupling_size_MHz": 6.09, "highest_NQR_line_MHz": 1.3}, "Rh1": {"Vzz_1e21_V_per_m2": -9.01, "asymmetry": 0.0}, "Rh2": {"Vzz_1e21_V_per_m2": -1.54, "asymmetry": 0.59}, "As": {"Vzz_1e21_V_per_m2": 4.62, "asymmetry": 0.0, "Vzz_axis": "along c", "isotope": "75As", "quadrupole_coupling_size_MHz": 34.8, "highest_NQR_line_MHz": 17.4}}}, "ground_state": {"method": "r²SCAN", "program": "dft", "energy_above_hull_meV_per_atom": 43, "magnetic_order": "none"}, "notes_on_the_results": {"notes": ["By Löwdin's projections, As's p orbital along the axis of Vzz holds 1.14 electrons, and the two across it 1.21 each on average. These counts move charge from anions to cations, so they compare only between sites with like neighbours, and to about 0.03 electron. In our tests an imbalance of under 0.2 electron followed the gradient poorly.", "At Ti, Rh1 and Rh2, a coarser mesh of k-points may change the gradient by up to a quarter, or by 0.04 × 10²¹ V/m² where it is small."]}, "run_times": {"this_property": ["r²SCAN single point with electric field gradients (7 atoms, 3,872 k-points): 21 s on 16 vCPUs (Intel Xeon).", "r²SCAN single point with electric field gradients (7 atoms, 1,792 k-points): 16 s on 4 vCPUs (AMD EPYC).", "r²SCAN single point (7 atoms, 810 k-points): 21 s on 4 vCPUs (AMD EPYC).", "Together these used 8.1 vCPU-minutes."]}}